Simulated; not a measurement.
{"material": "Y₅Si₃ on GaN(0001)", "family": "contacts to nitride semiconductors", "design": {"semiconductor": "GaN", "face": "(0001)", "contact": "Y5Si3"}, "name": "Y₅Si₃ on GaN(0001)", "semiconductor": "GaN", "semiconductor_face": "(0001)", "contact": "Y5Si3", "contact_structure": "Mn₅Si₃ type", "contact_space_group": "P6_3/mcm", "spin": "none, so any magnetic order is left out", "terminating_element": null, "segregated_element": null, "method": "Periodic cells of alternating semiconductor and contact, each with two interfaces and its own orientation of the contact, which takes the strain. The learned potential PET-MAD chose each cell's endings and arrangement. Our DFT code then relaxed all but the semiconductor's middle in r²SCAN (PAW, 480 eV). A barrier joins r²SCAN's Fermi level to the bulk's HSE06 band edges through the electrostatic potential in that middle, with spin–orbit coupling in the valence edge. It is the named face's, and the interface energy is the mean of that face's and the opposite one's. The interface energy is against the bulk semiconductor and the strained contact, whose strain energy is the learned potential's, at the chemical potentials given, which are in the middle of any range that is left free, and against the pure element for any added atoms. That with no reservoir has each cell at the potentials that favour it least, of those that the two crystals allow. A relaxation has settled once its forces are under 0.12 eV/Å and the next step promises under 0.03 eV, or once they are under 0.35 eV/Å and two steps have gained under 0.03 eV.", "check_against_measurements": {"summary": "This method failed its comparison with measurements on such contacts. Against published electron barriers of 13 contacts on GaN and AlN, it was 1.16 eV off (root mean square), though studies of n-type and p-type layers differ by more than that among themselves. Within one study, the difference between two contacts was 1.00 eV off, which is worse than the 0.42 eV of predicting none. AlGaN₂, BN, most compounds and interface energies are unchecked. That comparison came before the search was made to favour stoichiometric faces, and a rerun of most of its cases was still worse than predicting none. The calculated gaps of GaN and AlN are 3.15 and 5.61 eV, against a measured 3.43 (Liu et al., MRS Proceedings) and 6.02 (Physical Review B 82, 075208, 2010). So these values are this method's, and aren't known to be a real contact's.", "properties": {}}, "notes": ["on this polar face the barrier is rough, as the potential's slope in the semiconductor's middle is followed in a straight line to the face", "every interface is clean and at 0 K; the search lets the outer 3 to 4 Å of each crystal mix, which for a reactive metal can take up most or all of the contact, as that may be only 11 Å thick", "the search is short and can miss the lowest arrangement, and the barriers have no image lowering or band bending", "the k-mesh is shifted to leave out the zone's centre, so states at a band's very edge aren't sampled; a negative barrier means that the Fermi level lies in the band, and its size is rough", "VASP supplied the band edges' small steps from the k-mesh to the true extrema, and the spin–orbit shift", "in choosing the cells, any more or less N than a stoichiometric face has was priced at whichever end of the semiconductor's range of chemical potentials favours it least", "the search could add or remove outer atoms, so the element that meets the contact needn't be the one that usually ends this face"], "caution": "Some of these results are doubtful; see the notes after them.", "electron_barrier_eV": 1.32, "hole_barrier_eV": 1.84, "hse06_band_gap_eV": 3.15, "interface_energy_J_per_m2": 0.71, "interface_energy_with_no_reservoir_J_per_m2": 1.22, "values_are": "means over the cells", "cells_without_a_result": 0, "barrier_standard_error_eV": 0.27, "barrier_standard_error_is": "from the 0.27 eV by which such a contact's cells usually scatter", "chemical_potentials_against_the_elements_eV": {"Ga": -0.65, "N": -0.65, "Y": -0.65, "Si": -1.08}, "cells": [{"contact_face": "(0001)", "contact_strains_percent": [-0.2, -0.2], "area_angstrom2": 61.6, "formula": "Ga64N69Si15Y26", "electron_barrier_eV": 1.32, "hole_barrier_eV": 1.84, "interface_energy_J_per_m2": 0.71, "rough_electron_barrier_at_the_opposite_face_eV": 0.37, "depth_of_the_deepest_atom_whose_bonding_differs_from_the_bulks_angstrom": 5.5, "k_mesh": [4, 4, 1], "largest_force_eV_per_angstrom": 0.086, "relaxation_settled": true, "thickest_mixed_layer_angstrom": 1.8, "contact_atoms": 41, "contact_atoms_over_3.6_angstrom_from_the_semiconductors": 24, "structure_from_the_learned_potential": {"lattice_angstrom": [[-1.594, 8.284, 0.0], [-6.377, -5.523, 0.0], [2.375, 3.111, 41.687]], "species": ["Si", "Si", "Y", "Y", "Si", "Y", "Si", "Si", "N", "Y", "Y", "Y", "Y", "N", "N", "N", "N", "N", "N", "N", "Ga", "Ga", "Ga", "Ga", "Ga", "Ga", "Ga", "N", "N", "N", "N", "N", "N", "N", "Ga", "Ga", "Ga", "Ga", "Ga", "Ga", "Ga", "N", "N", "N", "N", "N", "N", "N", "Ga", "Ga", "Ga", "Ga", "Ga", "Ga", "Ga", "N", "N", "N", "N", "N", "N", "N", "Ga", "Ga", "Ga", "Ga", "Ga", "Ga", "Ga", "N", "N", "N", "N", "N", "N", "N", "Ga", "Ga", "Ga", "Ga", "Ga", "Ga", "Ga", "N", "N", "N", "N", "N", "N", "N", "Ga", "Ga", "Ga", "Ga", "Ga", "Ga", "Ga", "N", "N", "N", "N", "N", "N", "N", "Ga", "Ga", "Ga", "Ga", "Ga", "Ga", "Ga", "Ga", "Ga", "N", "Ga", "N", "N", "N", "Ga", "N", "Ga", "Ga", "N", "N", "Ga", "Ga", "N", "Ga", "Ga", "Ga", "N", "Ga", "N", "N", "N", "N", "Ga", "N", "Ga", "Ga", "Y", "N", "Y", "N", "Y", "N", "N", "Si", "Y", "N", "Y", "Y", "Y", "Si", "Si", "Si", "Y", "Y", "Y", "Si", "Y", "Y", "Si", "Si", "Y", "Y", "Y", "Y", "Si", "Y", "Si", "Si", "Y", "Y"], "cartesian_positions_angstrom": [[-2.026, 3.387, -17.031], [-5.058, -0.302, -16.576], [-5.825, -3.043, -15.92], [-2.924, 1.321, -15.348], [-0.472, -0.195, -15.403], [-1.301, 5.312, -15.142], [-4.095, 3.968, -15.414], [-4.575, -0.824, -14.314], [-1.66, 5.571, -13.004], [-6.438, 1.643, -12.652], [-1.848, -1.038, -12.63], [-6.306, -1.729, -12.285], [-3.174, 3.912, -12.374], [-4.875, -2.715, -10.767], [-7.954, 2.634, -10.887], [-1.621, 2.87, -10.892], [-3.04, -0.054, -10.754], [-4.805, 2.769, -10.902], [-6.274, 0.052, -10.735], [-3.303, 5.544, -10.72], [-6.408, -3.775, -10.142], [-3.182, 1.793, -10.157], [-4.654, -0.88, -10.029], [-4.919, 4.635, -10.065], [-1.54, -0.932, -9.887], [-1.594, 4.737, -10.013], [-6.318, 1.87, -9.928], [-6.397, -3.706, -8.185], [-3.191, 1.847, -8.189], [-4.762, -0.91, -8.1], [-1.591, 4.62, -8.11], [-4.804, 4.598, -8.131], [-1.572, -0.925, -8.014], [-6.367, 1.853, -8.051], [-1.598, 2.753, -7.5], [-4.803, -2.764, -7.476], [-4.75, 2.774, -7.451], [-3.208, 5.501, -7.43], [-3.188, 0.027, -7.438], [-6.365, -5.498, -7.407], [-6.361, -0.008, -7.435], [-4.79, -2.761, -5.529], [-6.38, 0.002, -5.511], [-3.188, 0.012, -5.507], [-4.772, 2.761, -5.519], [0.008, 0.007, -5.494], [-1.592, 2.761, -5.551], [-3.19, 5.519, -5.504], [-6.379, -3.672, -4.858], [-1.594, 4.596, -4.863], [-4.781, -0.919, -4.862], [-6.367, 1.843, -4.856], [-1.594, -0.918, -4.858], [-3.179, 1.849, -4.858], [-4.788, 4.602, -4.86], [-6.377, -3.682, -2.917], [-1.594, 4.602, -2.917], [-4.783, -0.92, -2.917], [-6.377, 1.841, -2.917], [-1.594, -0.92, -2.917], [-3.188, 1.841, -2.917], [-4.783, 4.602, -2.917], [-4.783, -2.761, -2.277], [-6.377, 0.0, -2.277], [-3.188, 0.0, -2.277], [-4.783, 2.761, -2.277], [0.0, 0.0, -2.277], [-1.594, 2.761, -2.277], [-3.188, 5.522, -2.277], [-4.783, -2.761, -0.32], [-6.377, 0.0, -0.32], [-3.188, 0.0, -0.32], [-4.783, 2.761, -0.32], [0.0, 0.0, -0.32], [-1.594, 2.761, -0.32], [-3.188, 5.522, -0.32], [-6.377, -3.682, 0.32], [-1.594, 4.602, 0.32], [-4.783, -0.92, 0.32], [-6.377, 1.841, 0.32], [-1.594, -0.92, 0.32], [-3.188, 1.841, 0.32], [-4.783, 4.602, 0.32], [-6.377, -3.682, 2.277], [-1.594, 4.602, 2.277], [-4.783, -0.92, 2.277], [-6.377, 1.841, 2.277], [-1.594, -0.92, 2.277], [-3.188, 1.841, 2.277], [-4.783, 4.602, 2.277], [-4.783, -2.761, 2.917], [-6.377, 0.0, 2.917], [-3.188, 0.0, 2.917], [-4.783, 2.761, 2.917], [0.0, 0.0, 2.917], [-1.594, 2.761, 2.917], [-3.188, 5.522, 2.917], [-4.731, -2.788, 4.961], [-6.448, 0.02, 4.795], [-3.256, 0.03, 4.823], [-4.721, 2.73, 4.984], [-0.016, -0.016, 4.956], [-1.501, 2.769, 4.967], [-3.261, 5.525, 4.804], [-6.283, -3.713, 5.676], [-1.648, 4.681, 5.544], [-4.863, -0.893, 5.543], [-6.36, 1.834, 5.251], [-1.717, -0.956, 5.545], [-3.053, 1.799, 5.603], [-4.722, 4.573, 5.63], [-5.747, -0.473, 7.81], [-2.58, -0.473, 7.791], [-2.689, 1.576, 7.623], [-2.459, 5.224, 7.79], [-5.923, -3.976, 7.754], [-4.324, 4.363, 7.636], [-5.838, 1.477, 8.285], [-4.182, 2.53, 8.347], [-4.157, -1.147, 8.7], [0.496, -0.274, 8.513], [-4.256, -3.091, 8.496], [-0.997, 4.301, 8.709], [-1.094, -1.335, 8.715], [-1.129, 2.362, 8.563], [-5.693, 1.345, 10.266], [-4.217, -3.179, 10.502], [-1.006, 4.254, 10.632], [-4.296, 4.199, 11.177], [-4.163, -1.2, 10.633], [-4.093, 2.419, 10.471], [-1.12, -1.362, 10.641], [-1.036, 2.274, 10.624], [-7.336, 2.354, 10.652], [-5.779, -0.293, 11.332], [-2.597, 5.094, 11.376], [-5.776, -4.059, 11.203], [-2.603, -0.398, 11.405], [-2.621, 1.567, 11.495], [-6.034, -1.057, 13.417], [-6.817, 1.664, 12.944], [-5.433, -4.382, 13.081], [-2.591, 4.506, 13.618], [-2.646, 1.884, 13.51], [-2.676, -0.622, 13.692], [-0.664, -1.549, 14.07], [-4.445, -1.99, 14.058], [-4.062, -3.676, 13.866], [-0.612, 1.858, 14.498], [-5.644, 0.589, 14.705], [-4.04, 1.976, 15.447], [-5.074, -1.249, 16.183], [-1.275, 6.772, 16.069], [-1.62, 3.914, 16.56], [-4.59, -4.401, 16.389], [-2.518, -0.233, 16.717], [-2.383, -3.082, 17.792], [-0.679, 1.561, 17.944], [-3.484, -0.088, 19.616], [-0.639, -1.103, 19.484], [-5.854, 2.65, 19.374], [-0.654, 4.746, 19.369], [-4.818, -2.742, 19.988], [-2.972, 2.82, 19.616], [-2.102, -3.139, 21.204], [-0.906, 1.67, 21.252], [-4.049, 2.054, 22.762], [-1.091, 6.82, 22.226], [-4.588, -4.247, 22.194], [-5.1, -1.368, 22.898], [-2.299, -0.442, 22.877], [-1.613, 3.827, 23.167], [-2.038, -2.787, 24.631], [-0.182, 1.183, 24.592]]}, "structure_relaxed_in_r2scan": {"lattice_angstrom": [[-1.594, 8.284, 0.0], [-6.377, -5.523, 0.0], [2.134, 3.08, 41.435]], "species": ["Si", "Si", "Y", "Y", "Si", "Y", "Si", "Si", "N", "Y", "Y", "Y", "Y", "N", "N", "N", "N", "N", "N", "N", "Ga", "Ga", "Ga", "Ga", "Ga", "Ga", "Ga", "N", "N", "N", "N", "N", "N", "N", "Ga", "Ga", "Ga", "Ga", "Ga", "Ga", "Ga", "N", "N", "N", "N", "N", "N", "N", "Ga", "Ga", "Ga", "Ga", "Ga", "Ga", "Ga", "N", "N", "N", "N", "N", "N", "N", "Ga", "Ga", "Ga", "Ga", "Ga", "Ga", "Ga", "N", "N", "N", "N", "N", "N", "N", "Ga", "Ga", "Ga", "Ga", "Ga", "Ga", "Ga", "N", "N", "N", "N", "N", "N", "N", "Ga", "Ga", "Ga", "Ga", "Ga", "Ga", "Ga", "N", "N", "N", "N", "N", "N", "N", "Ga", "Ga", "Ga", "Ga", "Ga", "Ga", "Ga", "Ga", "Ga", "N", "Ga", "N", "N", "N", "Ga", "N", "Ga", "Ga", "N", "N", "Ga", "Ga", "N", "Ga", "Ga", "Ga", "N", "Ga", "N", "N", "N", "N", "Ga", "N", "Ga", "Ga", "Y", "N", "Y", "N", "Y", "N", "N", "Si", "Y", "N", "Y", "Y", "Y", "Si", "Si", "Si", "Y", "Y", "Y", "Si", "Y", "Y", "Si", "Si", "Y", "Y", "Y", "Y", "Si", "Y", "Si", "Si", "Y", "Y"], "cartesian_positions_angstrom": [[-1.199, 3.134, -16.973], [-5.115, -0.185, -16.409], [-5.384, -3.05, -15.506], [-2.838, 1.65, -15.418], [-0.493, -0.086, -15.025], [-1.533, 5.261, -15.249], [-4.302, 4.176, -15.131], [-4.61, -0.326, -14.154], [-1.661, 5.384, -13.028], [-6.692, 1.688, -12.718], [-2.15, -1.207, -12.78], [-6.321, -1.635, -12.295], [-3.212, 3.807, -12.387], [-4.878, -2.71, -10.738], [-7.922, 2.646, -10.783], [-1.614, 2.844, -10.86], [-3.07, -0.069, -10.755], [-4.791, 2.764, -10.821], [-6.308, 0.032, -10.679], [-3.314, 5.513, -10.726], [-6.41, -3.766, -10.15], [-3.179, 1.771, -10.158], [-4.675, -0.886, -10.017], [-4.922, 4.623, -10.065], [-1.536, -0.941, -9.967], [-1.622, 4.702, -10.026], [-6.308, 1.856, -9.945], [-6.399, -3.706, -8.158], [-3.188, 1.83, -8.165], [-4.767, -0.92, -8.073], [-1.604, 4.609, -8.099], [-4.809, 4.59, -8.104], [-1.577, -0.936, -8.047], [-6.364, 1.84, -8.041], [-1.601, 2.746, -7.501], [-4.809, -2.774, -7.478], [-4.755, 2.76, -7.457], [-3.214, 5.504, -7.446], [-3.178, 0.007, -7.451], [-6.371, -5.516, -7.434], [-6.37, -0.014, -7.445], [-4.792, -2.768, -5.52], [-6.38, -0.007, -5.502], [-3.185, 0.002, -5.504], [-4.773, 2.756, -5.509], [0.004, 0.001, -5.495], [-1.596, 2.756, -5.537], [-3.195, 5.514, -5.503], [-6.382, -3.68, -4.865], [-1.598, 4.593, -4.868], [-4.782, -0.926, -4.868], [-6.371, 1.837, -4.865], [-1.593, -0.925, -4.864], [-3.182, 1.84, -4.863], [-4.792, 4.597, -4.866], [-6.377, -3.682, -2.917], [-1.594, 4.602, -2.917], [-4.783, -0.92, -2.917], [-6.377, 1.841, -2.917], [-1.594, -0.92, -2.917], [-3.188, 1.841, -2.917], [-4.783, 4.602, -2.917], [-4.783, -2.761, -2.277], [-6.377, 0.0, -2.277], [-3.188, 0.0, -2.277], [-4.783, 2.761, -2.277], [0.0, 0.0, -2.277], [-1.594, 2.761, -2.277], [-3.188, 5.522, -2.277], [-4.783, -2.761, -0.32], [-6.377, 0.0, -0.32], [-3.188, 0.0, -0.32], [-4.783, 2.761, -0.32], [0.0, 0.0, -0.32], [-1.594, 2.761, -0.32], [-3.188, 5.522, -0.32], [-6.377, -3.682, 0.32], [-1.594, 4.602, 0.32], [-4.783, -0.92, 0.32], [-6.377, 1.841, 0.32], [-1.594, -0.92, 0.32], [-3.188, 1.841, 0.32], [-4.783, 4.602, 0.32], [-6.377, -3.682, 2.277], [-1.594, 4.602, 2.277], [-4.783, -0.92, 2.277], [-6.377, 1.841, 2.277], [-1.594, -0.92, 2.277], [-3.188, 1.841, 2.277], [-4.783, 4.602, 2.277], [-4.783, -2.761, 2.917], [-6.377, 0.0, 2.917], [-3.188, 0.0, 2.917], [-4.783, 2.761, 2.917], [0.0, 0.0, 2.917], [-1.594, 2.761, 2.917], [-3.188, 5.522, 2.917], [-4.728, -2.804, 4.939], [-6.429, 0.015, 4.785], [-3.265, 0.028, 4.807], [-4.715, 2.722, 4.97], [-0.019, -0.016, 4.934], [-1.502, 2.766, 4.939], [-3.244, 5.514, 4.789], [-6.279, -3.717, 5.663], [-1.637, 4.681, 5.559], [-4.859, -0.909, 5.56], [-6.361, 1.825, 5.251], [-1.728, -0.97, 5.552], [-3.035, 1.778, 5.599], [-4.701, 4.568, 5.624], [-5.708, -0.489, 7.808], [-2.539, -0.494, 7.785], [-2.654, 1.568, 7.613], [-2.4, 5.207, 7.796], [-5.895, -3.986, 7.747], [-4.308, 4.348, 7.646], [-5.817, 1.47, 8.293], [-4.161, 2.5, 8.3], [-4.119, -1.147, 8.718], [0.514, -0.282, 8.524], [-4.246, -3.084, 8.476], [-0.936, 4.288, 8.744], [-1.059, -1.352, 8.734], [-1.101, 2.355, 8.563], [-5.66, 1.31, 10.266], [-4.166, -3.204, 10.497], [-0.936, 4.213, 10.663], [-4.18, 4.174, 10.908], [-4.106, -1.214, 10.638], [-4.038, 2.356, 10.45], [-1.072, -1.374, 10.653], [-0.973, 2.233, 10.627], [-7.283, 2.323, 10.688], [-5.725, -0.318, 11.366], [-2.575, 5.052, 11.353], [-5.708, -4.085, 11.237], [-2.556, -0.439, 11.442], [-2.557, 1.531, 11.51], [-5.956, -1.038, 13.422], [-6.756, 1.694, 12.97], [-5.374, -4.358, 13.122], [-2.553, 4.537, 13.625], [-2.612, 1.872, 13.505], [-2.658, -0.62, 13.732], [-0.619, -1.558, 14.048], [-4.418, -1.978, 14.154], [-4.049, -3.681, 14.047], [-0.599, 1.875, 14.502], [-5.605, 0.611, 14.725], [-4.032, 2.014, 15.473], [-5.066, -1.214, 16.272], [-1.223, 6.8, 16.084], [-1.658, 3.957, 16.523], [-4.628, -4.379, 16.44], [-2.439, -0.212, 16.711], [-2.365, -3.055, 17.79], [-0.736, 1.656, 17.947], [-3.535, 0.029, 19.496], [-0.701, -0.981, 19.58], [-5.916, 2.739, 19.459], [-0.72, 4.875, 19.422], [-4.871, -2.559, 19.637], [-2.982, 2.911, 19.683], [-2.264, -3.006, 21.207], [-0.767, 1.644, 21.246], [-3.983, 2.05, 22.597], [-1.127, 6.893, 22.776], [-4.572, -4.267, 22.739], [-5.133, -1.363, 22.675], [-2.329, -0.42, 22.806], [-1.728, 3.952, 23.149], [-2.434, -2.83, 24.578], [-0.506, 1.517, 24.649]]}}], "notes_on_the_results": {"notes": ["in cell 1 one or more of the contact's atoms have at least four N neighbours, as in their nitride, which the mixed layer's thickness can miss; the barrier is that of this reacted interface", "in cell 1 the two interfaces together hold much more N than the semiconductor's formula gives, as the search could add and remove atoms; a real contact with less N to draw on could have another barrier", "in its cell the two crystals have mixed, so the interface isn't abrupt: the barrier there is that of the mixed layer found, and not of the contact's own crystal and face, and the interface energy includes the heat of that reaction, as far as this thin cell and short search let it go", "the search could add or remove atoms at the chemical potentials given, as if from a reservoir, and the interface energy includes what that gained; had the two crystals been their only source, with pure elements left over, the same cells would give 1.22 J/m², or less if those elements reacted in turn"]}, "run_times": ["structure search with the learned potential PET-MAD (174 atoms): 719 s on 16 vCPUs (AMD EPYC).", "r²SCAN relaxation in our DFT code (174 atoms): 499 s on 16 vCPUs (AMD EPYC).", "r²SCAN single point in our DFT code (174 atoms): 885 s on 16 vCPUs (AMD EPYC)."]}